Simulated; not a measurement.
{"formula": "HfVSi", "space_group": "P4/nmm", "property": "Bader charges", "method": {"name": "r²SCAN, with Bader's analysis of the density", "program": "our DFT code", "known_error": "In our tests on over 100 crystals, our DFT code's and VASP's mean charges of an element differed by 0.01 e in the median, and by about 0.3 e at most, in perchlorates, where our DFT code's match a calculation with all the electrons."}, "notes": ["A Bader charge is not an oxidation state: in a salt it's usually smaller, and in an alloy it also counts how the atoms share the space.", "Our own script averages the atoms' charges, and gives any maximum of the density on a bond between two like atoms of a non-metal or metalloid to those atoms.", "Electrons between the atoms, as in an electride, count as an atom's unless the density has a maximum there.", "The values leave out spin–orbit coupling."], "caution": "The crystal's structure or ground state is in some doubt; see the notes after the results.", "values": {"mean_charges_e": {"Hf": 1.32, "V": 0.57, "Si": -1.89}, "mean_basin_volumes_Å3": {"Hf": 15.0, "V": 11.7, "Si": 20.8}}, "structure": {"origin_choice": 2, "cell": {"a": 3.645, "c": 7.152}, "sites": [["Hf", "2c", 0.25, 0.25, 0.3608], ["V", "2a", 0.75, 0.25, 0], ["Si", "2c", 0.25, 0.25, 0.7529]], "relaxed_in": "r²SCAN", "starting_structure": "a calculated one from the Materials Project"}, "ground_state": {"method": "r²SCAN", "program": "our DFT code", "energy_above_hull_meV_per_atom": 0, "magnetic_order": "none"}, "notes_on_the_results": {"notes": ["The remaining notes are on the crystal's structure and ground state.", "Learned potentials relaxed some other structures of this formula and put them higher, and DFT didn't calculate them, so one may still be lower."]}, "run_times": {"this_property": ["Our DFT code, r²SCAN single point with Bader charges (6 atoms, 968 k-points): 15 s on 4 vCPUs (AMD EPYC)."]}}